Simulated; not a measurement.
{"formula": "Ba2CrNbS6", "space_group": "C2/m", "property": "magnetic ordering temperature, exchange couplings and magnons", "method": {"name": "r²SCAN fit to collinear orders' energies, with a classical Monte Carlo", "program": "The DFT code and UppASD 6.0.2", "known_error": "On insulators in our tests, it came within a quarter of the measured ordering temperature for 8 of 17, and was mostly too high."}, "notes": ["These values belong to the calculated collinear order, which may well not be the real one, and another order would have others.", "The couplings are from the energies of collinear orders, with the relaxed crystal held. 13 runs were made, in cells of up to 80 atoms. The k-meshes have 12 to 24 points.", "The model leaves out anisotropy, which can hold a collinear order against a small gain.", "The Curie–Weiss temperature is much rougher than an ordering temperature, and can have the wrong sign where couplings compete.", "A coupling's neighbours are the number of such pairs that an atom of its first site has, on average.", "With the same couplings, quantum spins S would have mean-field and Curie–Weiss temperatures (S + 1)/S times as large as these classical ones.", "For Cr, Mn, Fe and Ni, r²SCAN's couplings are about 1.2 to 2.2 times too strong (judging by Alaei et al., arXiv:2504.15764). Classical spins order too low, which partly hides that in the temperature.", "The remaining notes are on the crystal's structure and ground state.", "r²SCAN can choose the wrong magnetic order, or give one to a crystal that really has none."], "caution": "Some of these results are doubtful; see the notes after them.", "structure": {"cell": {"a": 11.84, "b": 6.819, "c": 12.382, "beta": 112.58}, "sites": [["Ba", "4i", 0.1276, 0, 0.3667], ["Ba", "4i", 0.2868, 0, 0.8772], ["Cr", "4i", 0.4266, 0, 0.2432], ["Nb", "2a", 0, 0, 0], ["Nb", "2d", 0, 0.5, 0.5], ["S", "4i", 0.222, 0, 0.1001], ["S", "4i", 0.3671, 0, 0.6106], ["S", "8j", 0.0147, 0.2516, 0.8652], ["S", "8j", 0.1226, 0.257, 0.6425]], "relaxed_in": "r²SCAN", "starting_structure": "a calculated one from the Alexandria database"}, "values": {"neel_temperature_K": null, "mean_field_temperature_K": null, "curie_weiss_temperature_K": -132, "model_keeps_the_order": false, "magnon_bandwidth_meV": null, "mean_spins_with_what_they_induce_μB": {"Cr": 3.0}, "chief_couplings": [{"pair": "Cr–Cr", "distance_Å": 5.91, "neighbours": 1, "spins": "opposed", "J_meV": -5.01}, {"pair": "Cr–Cr", "distance_Å": 6.79, "neighbours": 2, "spins": "opposed", "J_meV": -4.68}, {"pair": "Cr–Cr", "distance_Å": 6.83, "neighbours": 2, "spins": "parallel", "J_meV": -3.11}, {"pair": "Cr–Cr", "distance_Å": 6.83, "neighbours": 4, "spins": "opposed", "J_meV": -1.99}, {"pair": "Cr–Cr", "distance_Å": 6.88, "neighbours": 1, "spins": "parallel", "J_meV": -5.44}]}, "ground_state": {"method": "r²SCAN", "program": "dft", "energy_above_hull_meV_per_atom": 24, "magnetic_order": "antiferromagnetic"}, "notes_on_the_results": {"notes": ["They are fitted to E = −Σ J e·e over pairs of unit vectors, so a positive J favours parallel spins. There are 7 couplings, out to 9.0 Å, which take in those of longer bonds. Of the couplings, 2 are too small to tell from none, and taken as none. The fit misses the energies by 0.73 meV per spin, where those energies span 25 meV per spin. So large a misfit could hide weak couplings that matter, so the results are rough. One of the orders lies 2.5 meV per spin below the calculated order.", "All of one atom's couplings add up to: Cr +10.7 meV. In such a sum each counts as positive where it favours this order. In the model, parallel spins lie 22 meV per spin above this order, with the structure held.", "Cooled in UppASD, the model ends in a spiral or canted state, 3.0 meV per spin below this order. That gain is 36.0% of the cooled state's energy. In that state the Cr–Cr pairs at 6.83 Å that are parallel in this order have a mean cosine of −0.99, and the Cr–Cr pairs at 6.88 Å that are parallel in this order have a mean cosine of −1.00.", "In a classical Monte Carlo (UppASD) the cooled state orders at 23 K, against 64 K in mean field. Since that state isn't the collinear order that was calculated, neither of its temperatures is given as a value. In one direction its order has next to no stiffness, since its layers or chains are hardly coupled or since couplings cancel, and a lone layer or chain of such spins never quite orders. So the Monte Carlo's figure is only an estimate: the temperature at which the order spreads across the finite sample that was simulated, or across one of its layers. Whether and where the real crystal orders would depend on its anisotropy and on quantum fluctuations, which are left out.", "The remaining notes are on the crystal's structure and ground state.", "The crystal's relaxation began in space group R-3m with 20 atoms in the primitive cell, and didn't keep that symmetry.", "Without a U, the gap in r²SCAN of a compound with moments on an open d shell can be several times too narrow."]}, "run_times": {"this_property": ["r²SCAN single point, 13 runs (spin-polarised): from 24 s (40 atoms, 24 k-points) to 68 s (80 atoms, 12 k-points) on 16 vCPUs (AMD EPYC), summing to 11 min.", "UppASD, classical Heisenberg Monte Carlo temperature scan with the model's ground state (4 spins and 20 couplings per cell, supercells of some thousands of spins): 26 s on 16 vCPUs (AMD EPYC).", "Together these used 2.9 vCPU-hours."]}}